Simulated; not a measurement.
{"formula": "C20H13ClS", "space_group": "P-1", "property": "band gap under pressure", "method": {"name": "r²SCAN+rVV10, from cells of slightly less and more volume with the shape and atoms relaxed, at 0 K", "program": "dft", "known_error": "In our tests of r²SCAN on nine mostly stiff crystals without moments, the gap's dE/d ln V was on average 1.0 eV from the measured one and its dE/dP 7 meV per GPa, though a soft crystal's error per GPa can be many times that."}, "notes": ["Its molecules, chains or layers are only weakly bound to one another, so the modulus, and any slope per GPa, is rough."], "caution": "Some of these results are doubtful; see the notes after them.", "values": {"gap_slope_with_pressure_meV_per_GPa": -104, "gap_slope_with_log_volume_eV": 1.12, "least_direct_gap_slope_with_log_volume_eV": 1.24, "hydrostatic_bulk_modulus_GPa": 10.9}, "structure": {"cell": {"a": 5.432, "b": 11.051, "c": 13.113, "alpha": 106.38, "beta": 93.94, "gamma": 100.42}, "sites": [["C", "2i", 0.014, 0.1378, 0.1126], ["C", "2i", 0.0724, 0.376, 0.5809], ["C", "2i", 0.0522, 0.3691, 0.1759], ["C", "2i", 0.0832, 0.7536, 0.8843], ["C", "2i", 0.0868, 0.3284, 0.4739], ["C", "2i", 0.1026, 0.7742, 0.5929], ["C", "2i", 0.1299, 0.6767, 0.3709], ["C", "2i", 0.1505, 0.6322, 0.2607], ["C", "2i", 0.216, 0.2058, 0.8641], ["C", "2i", 0.25, 0.1519, 0.1681], ["C", "2i", 0.2361, 0.1608, 0.7573], ["C", "2i", 0.2867, 0.3808, 0.2326], ["C", "2i", 0.3042, 0.8258, 0.5505], ["C", "2i", 0.3244, 0.7801, 0.4392], ["C", "2i", 0.3554, 0.6867, 0.2163], ["C", "2i", 0.3864, 0.2728, 0.2285], ["C", "2i", 0.3825, 0.6443, 0.1056], ["C", "2i", 0.4098, 0.3036, 0.9332], ["C", "2i", 0.449, 0.212, 0.7136], ["C", "2i", 0.4699, 0.1684, 0.6046], ["H", "2i", 0.0954, 0.9568, 0.9319], ["H", "2i", 0.0879, 0.8107, 0.6777], ["H", "2i", 0.0507, 0.168, 0.8961], ["H", "2i", 0.0881, 0.0859, 0.7036], ["H", "2i", 0.2168, 0.4552, 0.6313], ["H", "2i", 0.2444, 0.3696, 0.4394], ["H", "2i", 0.2656, 0.7651, 0.9291], ["H", "2i", 0.2362, 0.5689, 0.0519], ["H", "2i", 0.3202, 0.0934, 0.552], ["H", "2i", 0.3939, 0.4749, 0.2794], ["H", "2i", 0.3911, 0.3388, 1.0178], ["H", "2i", 0.4529, 0.9028, 0.6013], ["H", "2i", 0.431, 0.7172, 0.7278], ["S", "2i", 0.0841, 0.4972, 0.8235], ["Cl", "2i", 0.38, 0.0175, 0.1622]], "relaxed_in": "r²SCAN+rVV10", "starting_structure": "a measured one from the Crystallography Open Database"}, "ground_state": {"method": "r²SCAN+rVV10", "program": "dft", "energy_above_hull_meV_per_atom": 169, "band_gap_eV": 1.79, "magnetic_order": "none"}, "notes_on_the_results": {"notes": ["With 2% less and more volume (steps of 0.02 in ln V), and the shape and atoms relaxed, the pressure changes by +0.24 and −0.20 GPa, which is a bulk modulus of 10.9 GPa. Each 1% of volume changes a by 0.37%, b by 0.28% and c by 0.34%, and the angles too.", "The r²SCAN+rVV10 gap changes by −23 meV when squeezed and by +22 meV when stretched, so dE/d ln V is 1.12 eV and dE/dP is −103.6 meV per GPa.", "The least direct gap changes by −26 meV when squeezed and by +24 meV when stretched, so its dE/d ln V is 1.24 eV and its dE/dP is −114.5 meV per GPa.", "Its elastic constants didn't settle whether the structure is mechanically stable, and these results are for it with its symmetry kept.", "The remaining notes are on the crystal's structure and ground state.", "Its volume ends 7% smaller than in the measured structure from which it began. The calculation leaves out thermal and zero-point expansion.", "In our tests on crystals of molecules, so narrow a gap in r²SCAN+rVV10 was typically 25 to 40% narrower than HSE06's, which may itself be too narrow."]}, "run_times": {"this_property": ["r²SCAN+rVV10 relaxation in a fixed cell, 11 runs (70 atoms, 60 k-points): from 35 s (1 step) to 7.0 min (10 steps) on 16 vCPUs (Intel Xeon), summing to 23 min.", "r²SCAN+rVV10 single point with band energies, 3 runs (70 atoms, 16 k-points, bands at 59 k-points): 27 to 39 s each on 16 vCPUs (Intel Xeon), summing to 95 s.", "Together these used 6.6 vCPU-hours."]}}